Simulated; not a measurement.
{"film": "amorphous In–Ga oxide (In:Ga = 1:1)", "defect": "one H in an oxygen vacancy", "series": "Single H atoms in oxygen vacancies in amorphous In–Ga oxide (In:Ga = 1:1), from site to site", "method": "Plane-wave PAW DFT in our DFT code, at the one k-point (¼, ¼, ¼) and at the film's own fixed lattice. r²SCAN found the structures, with the middle of a smooth cutoff at 330 eV in the searches and then at 540 eV. HSE06, DD-PBE0 and HISS are single points at those structures, at 510 eV. DD-PBE0 has 1/ε∞ = 0.275 of exact exchange, by the film's calculated ε∞, and HISS is a double range-separated hybrid. An even number of electrons was relaxed without spin, and then tested for a lower magnetic state in r²SCAN, but in the hybrids only at saddles with a narrow gap. \"HSE06, relaxed\" is no single point, but has each structure converged again in HSE06. At each charge DFT relaxed starting structures about the site, and for a full shell that stayed there a learned potential proposed more. The lowest form at the site was taken, which needn't be the lowest in the cell. Where hops were searched, it then settled, step by step, into any lower minimum that it reaches with its electrons kept, either over less than 0.2 eV or, if that minimum is no hop away, by a way no higher than its lowest hop. Values are for the settled form unless they say otherwise. Only forms with the H on metal were searched, and a hydroxyl beside trapped electrons may lie lower. Further electrons count as the defect's if a metal within 4.2 Å of the H has a good share of them, so their trap may be a new bond beside it. Some starts at −1 moved metals or an O by 1 to 3 Å to make room for one, and how fast such a form arises is unknown. The learned potential followed up only the first round of those starts, and only where that gave a new or lower form. A formation energy has the Fermi level at the conduction edge, counts O from ½O₂ and H from ½H₂ at rest, and has Kumagai and Oba's correction for a charge's images. A level (q/q′) is the Fermi level at which those charges tie. Levels are counted from the same method's conduction edge in the perfect cell, with its atoms at rest, so a negative one is in the gap and a positive one in the band. That edge is at Γ, from a 2×2×2 mesh. Electrons that spread over more than a quarter of the atoms are the band's, and give no value. Atoms' shares and charges, lengths and harmonic wavenumbers are r²SCAN's. A free energy adds the ideal gas and three modes for each atom that comes or goes, and no other change in the film's vibrations or edges. To see whether the glass itself had relaxed, each full shell's form was undone, with any missing O put back in the best of up to 25 holes. A form one hop away wasn't, and may include such a gain. It's the end of one of the lowest few hops, and others may end lower. In, Ga and Zn count as bonded to O within 2.65, 2.35 and 2.5 Å, and to H within 2.45, 2.2 and 2.25. A bond to O is broken or made if it passes that by 0.15 Å on both sides. Coordinates are in Å from the O, the vacant site, the H or the middle of two H.", "film's_making": "The film is modelled by 8 cubic, periodic and stoichiometric cells of 180 atoms, with no surface and no hydrogen of their own. A learned potential cooled each from a melt, at 10 K/ps from 1,900 to 700 K, at no pressure. r²SCAN relaxed the cells to zero pressure, though a cube keeps a shear stress of about 1 GPa, and aged them: it put a vacancy (neutral, and +2) or a proton at each O, or a hydride beside each metal atom, relaxed, undid that and relaxed again, and kept any form that was over 0.04 eV lower with no O–O or metal–metal bond. A wider search can still find lower ones. A sputtered or ALD film isn't made so, and its structure may differ.", "known_errors": "At 34 sites r²SCAN's search was repeated with twice the effort and another seed. Of their 60 forms, 49 kept their energy within 0.05 eV. Seven came out lower, by up to 0.4 eV (about 30% of r²SCAN's gap), and four higher, by up to 0.75. Forms in five compositions were relaxed again in cells eight times as large, in r²SCAN at the lower cutoff and with no new search. Some bare vacancies then gave their electrons to the band, and fell by 0.4 to 1.5 eV (30% of r²SCAN's gap or more), so the small cell can hold forms that a film wouldn't. They were all three neutral ones whose filled level lay within 0.3 eV of the conduction edge, three of 13 from there to 0.7, and seven of nine at +1 within 0.6, but none of 13 deeper forms. With electrons kept at the defect, 39 levels moved by 0.05 eV (root mean square; 4% of that gap), and 81 formation energies by 0.06, but 20 others, in which more than five atoms move over 0.5 Å, by 0.18 (15%). At the same structures, 16 r²SCAN levels differed in VASP by 0.04 eV, and 40 formation energies by 0.07 (root mean squares; 3 and 5% of the gap). From each method's conduction edge, 29 levels lay on average 0.57 eV higher in r²SCAN than in the RPA with G₀W₀'s edge, and 0.40 higher in HSE06 (19 and 14% of G₀W₀'s gap). DD-PBE0's and HISS's differed from the RPA's by 2 and 5% of it (root mean squares), though their gaps are 17% wider. Those tests were made before starts that rearrange the film were added at −1. With about twice the starts, that form's energy then stayed within 0.05 eV at 11 of 16 sites, fell at two, by up to 0.7 eV (about half of r²SCAN's gap), and rose at three, by up to 0.5. In cells eight times as large, 20 forms with two electrons trapped beside one H were relaxed again too. Five of the nine whose filled level lay over r²SCAN's conduction edge or within 0.3 eV of it gave them to the band, but none of 11 deeper ones. With their electrons kept, their levels moved by 0.05 eV (root mean square; 3% of r²SCAN's gap). ", "lab_check": "We found no measured thermodynamic level or formation energy of this defect in an amorphous film, so those and their trends with composition are unchecked. In crystalline ZnO, r²SCAN makes H on an O site a shallow donor, as is observed. Five of hydrogen's harmonic wavenumbers in crystalline ZnO and In₂O₃ were 5.3% from measured ones in r²SCAN (root mean square, with the stretches' anharmonicity taken out), which just misses our bar of 5%. This defect's two were 8% low and 5% high. HSE06's gap of amorphous InGaZnO₄ is 21% under measured ones, and DD-PBE0's and HISS's are 8 to 9% over.", "cell": {"atoms": "In36 Ga36 O108", "side_Å": 13.16, "film's_density_g/cm³": 6.02}, "site": "cell 8, site 135 (InGa2), an O that was chosen at random, apart from its cell's others", "that_O_in_the_perfect_film": {"its_metals_(and_how_many_O_each_has)": "Ga at 1.83 Å (4 O), Ga at 1.92 Å (5 O), In at 2.05 Å (5 O)", "Bader_charge_e": -1.29, "electron's_potential_energy_over_the_mean_at_O_eV": 0.05, "atoms_within_3.5_Å_xyz": "O 0.00 0.00 0.00; Ga 1.55 -0.82 -0.52; Ga 0.26 0.07 1.90; In -1.79 -0.34 -0.95; O 2.26 -0.24 1.08; O -1.30 -1.09 2.17; O -0.69 -1.56 -2.35; O -2.71 1.17 0.16; O -0.43 1.78 2.33; O 2.58 0.02 -1.81; O 0.88 -2.66 1.60; O 1.76 -2.54 -1.22; O -2.53 -2.21 -0.30"}, "cell's_gap_eV": {"r²SCAN": 1.48, "HSE06": 2.55, "DD-PBE0": 3.5, "HISS": 3.57, "HSE06, relaxed": 2.63}, "calculated_static_permittivity_in_the_correction": 12.9, "charges": [{"charge": "+1", "starting_structures": "28", "hydrogen_is": "H on metal", "hydrogen": [{"nearest_O_Å": 2.297, "its_metals": "Ga at 1.80 Å (4 O), In at 1.84 Å (4 O)", "Bader_charge_e": -0.44}], "from_the_chosen_site_Å": 0.72, "film's_change": {"furthest_move": "O by 0.74 Å", "move_over_0.5_Å": "1 O and 1 Ga", "bonds_made": "1 Ga–O"}, "atoms_within_3.5_Å_xyz": "H 0.00 0.00 0.00; Ga 1.33 -1.16 -0.36; In -1.64 -0.72 -0.39; O 1.82 -0.50 1.31; O -0.16 -1.81 -1.61; Ga 0.52 -0.33 2.65; O -2.57 0.74 0.74; O -1.03 0.93 -2.59; O 2.72 -0.38 -1.30; O -0.22 1.36 2.87; O -1.00 -1.45 2.65; O 0.55 3.30 0.84; O -2.29 -2.61 0.28", "H's_wavenumbers_cm⁻¹": [1520, 1099, 578], "formation_energy_eV": {"r²SCAN": 2.91, "HSE06": 2.88, "DD-PBE0": 3.29, "HISS": 3.45, "HSE06, relaxed": 2.92}, "of_which_the_images'_correction_in_r²SCAN_eV": 0.11, "a_lower_form_one_hop_away": {"hop": "from H on metal to a hydroxyl", "barrier_in_r²SCAN_eV": 1.23, "formation_energy_eV": {"r²SCAN": 2.78, "HSE06": 2.69, "DD-PBE0": 3.11, "HISS": 3.35, "HSE06, relaxed": 2.74}}, "to_add_for_a_free_energy_eV": {"for its O, against 0.2 bar of O₂": {"100 °C": -0.4}, "for its H, against 0.05 bar of H₂": {"100 °C": 0.31}, "note": "Those two gases can't be in equilibrium together. In H₂, water sets a far lower potential for O, which wasn't calculated."}}, {"charge": "0", "starting_structures": "10, of which 10 gave electrons to the conduction band", "no_form": "r²SCAN found none here, and the hybrids weren't tried."}, {"charge": "−1", "starting_structures": "111, of which 50 gave electrons to the conduction band, 2 went to another place or bonding and 8 trapped their charge elsewhere in the film", "hydrogen_is": "H on metal", "hydrogen": [{"nearest_O_Å": 2.372, "its_metals": "Ga at 1.70 Å (3 O), In at 2.09 Å (5 O), In at 2.32 Å (6 O)", "Bader_charge_e": -0.49}], "trapped_electrons": {"of_the_highest_filled_level": "In with 4 O has 24% (and gains 0.77 e), Ga with 3 O has 12% (and gains 0.50 e)", "closest_of_those_metals": "In–Ga at 2.67 Å, against 3.40 in the perfect film"}, "from_the_chosen_site_Å": 2.37, "film's_change": {"furthest_move": "O by 0.87 Å", "move_over_0.5_Å": "1 O and 1 Ga", "bonds_made": "1 In–O and 1 Ga–O"}, "atoms_within_3.5_Å_xyz": "H 0.00 0.00 0.00; Ga 0.33 -1.05 1.30; In 1.62 1.16 -0.64; In -0.98 -0.99 -1.86; O 2.22 -0.50 0.68; O -2.00 0.83 -1.11; O 0.61 0.41 -2.33; In -2.34 -0.96 1.50; O -1.67 -2.43 -0.32; O 0.77 -2.43 -1.67; O 0.30 2.97 -0.75; O 0.80 -0.39 2.96; Ga -1.53 2.58 -0.93; O 0.91 -2.91 0.92; O 2.11 2.18 1.20; In 2.64 -2.20 -0.53", "H's_wavenumbers_cm⁻¹": [1402, 1068, 498], "trapped_electrons'_Kohn–Sham_level_eV": {"r²SCAN": 0.18, "HSE06": -0.35, "DD-PBE0": -1.18, "HISS": -0.86, "HSE06, relaxed": -0.43}, "formation_energy_eV": {"r²SCAN": 4.83, "HSE06": 4.49, "DD-PBE0": 4.14, "HISS": 4.52, "HSE06, relaxed": 4.44}, "of_which_the_images'_correction_in_r²SCAN_eV": 0.09, "to_add_for_a_free_energy_eV": {"for its O, against 0.2 bar of O₂": {"100 °C": -0.4}, "for its H, against 0.05 bar of H₂": {"100 °C": 0.3}, "note": "Those two gases can't be in equilibrium together. In H₂, water sets a far lower potential for O, which wasn't calculated."}}], "level_(+1/−1)_from_the_conduction_edge_eV": {"r²SCAN": 0.96, "HSE06": 0.8, "DD-PBE0": 0.43, "HISS": 0.54, "HSE06, relaxed": 0.76}, "that_level_with_the_lower_forms_one_hop_away_eV": {"r²SCAN": 1.02, "HSE06": 0.9, "DD-PBE0": 0.51, "HISS": 0.59, "HSE06, relaxed": 0.85}, "stable_charge_at_the_conduction_edge,_before_any_hop": {"r²SCAN": "+1", "HSE06": "+1", "DD-PBE0": "+1", "HISS": "+1", "HSE06, relaxed": "+1"}, "those_methods_agree_on_it": true, "formation_energy_of_this_site's_vacancy_with_no_H,_before_any_settling_elsewhere,_by_charge_eV": {"+2": {"r²SCAN": 2.14, "HSE06": 2.19, "DD-PBE0": 2.97, "HISS": 2.91, "HSE06, relaxed": 2.29}, "0": {"r²SCAN": 3.01, "HSE06": 2.76, "DD-PBE0": 2.8, "HISS": 3.07, "HSE06, relaxed": 2.77}}, "energy_of_filling_it_from_H₂,_for_each_H,_with_electrons_at_the_conduction_edge_eV": {"from charge 0 to +1": {"r²SCAN": -0.1, "HSE06": 0.12, "DD-PBE0": 0.49, "HISS": 0.38, "HSE06, relaxed": 0.14}, "from charge +2 to +1": {"r²SCAN": 0.77, "HSE06": 0.69, "DD-PBE0": 0.32, "HISS": 0.54, "HSE06, relaxed": 0.63}}, "notes": ["At charge −1, in r²SCAN, the highest filled level lies over the conduction edge or within 0.3 eV of it, so in a larger cell the band may take its electrons.", "At charge −1, a start whose charge was trapped further off, and so doesn't count as this defect's, lay 0.2 eV lower in the search."], "note_on_the_runs": "A run of rough relaxations has up to four, with the time of all and the steps of the longest.", "run_times": ["rough r²SCAN relaxations of a search, in our DFT code, 13 runs (180 atoms): 45 to 435 s each on 8 vCPUs (AMD EPYC).", "relaxations with a learned potential, and not DFT, 2 runs (180 atoms): 7 to 8 s each on one shared H100.", "rough r²SCAN relaxations of a search, in our DFT code, 47 runs (180 atoms): 122 to 3,413 s each on 4 vCPUs (AMD EPYC, AMD EPYC 9755, Intel Xeon).", "r²SCAN relaxation and single point, in our DFT code, 3 runs (180 atoms): 277 to 530 s each on 8 vCPUs (AMD EPYC, AMD EPYC 9755, Intel Xeon).", "single points in HSE06, DD-PBE0, HISS, with the search for lower states, in our DFT code (180 atoms): 1,109 s on 16 vCPUs (Intel Xeon).", "HSE06 relaxation and single point, in our DFT code (180 atoms): 773 s on 16 vCPUs (Intel Xeon).", "single points in HSE06, DD-PBE0, HISS, with the search for lower states, in our DFT code, 2 runs (180 atoms): 42 to 46 s each on one H200.", "HSE06 relaxation and single point, in our DFT code, 2 runs (180 atoms): 21 to 25 s each on one H200.", "r²SCAN force constants by finite differences, in our DFT code, 3 runs (180 atoms): 313 to 348 s each on 8 vCPUs (AMD EPYC, AMD EPYC 9755, Intel Xeon).", "single points in HSE06, DD-PBE0, HISS, with the search for lower states, in our DFT code (180 atoms): 50 s on one H100.", "HSE06 relaxation and single point, in our DFT code (180 atoms): 28 s on one H100.", "the molecule O₂ in each method, in our DFT code (2 atoms): 256 s on 8 vCPUs (AMD EPYC).", "the molecule H₂ in each method, in our DFT code (2 atoms): 149 s on 8 vCPUs (AMD EPYC).", "r²SCAN relaxation and single point, in our DFT code (180 atoms): 12 s on one H200.", "single points in r²SCAN, HSE06, DD-PBE0, HISS, with the search for lower states, in our DFT code (180 atoms): 130 s on one H200.", "single points in HSE06, with the search for lower states, in our DFT code (180 atoms): 44 s on one H200."]}